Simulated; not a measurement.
{"formula": "CaLaPd5Si2", "space_group": "P4/mmm", "property": "Bader charges", "method": {"name": "r²SCAN, with Bader's analysis of the density", "program": "our DFT code", "known_error": "In our tests on over 100 crystals, our DFT code's and VASP's mean charges of an element differed by 0.01 e in the median, and by about 0.3 e at most, in perchlorates, where our DFT code's match a calculation with all the electrons."}, "notes": ["Sites are numbered by element in the order of the structure's list, and are given only where an element's atoms differ by 0.05 e or more.", "A Bader charge is not an oxidation state: in a salt it's usually smaller, and in an alloy it also counts how the atoms share the space.", "Our own script averages the atoms' charges, and gives any maximum of the density on a bond between two like atoms of a non-metal or metalloid to those atoms.", "Electrons between the atoms, as in an electride, count as an atom's unless the density has a maximum there."], "structure": {"cell": {"a": 4.235, "c": 9.014}, "sites": [["Ca", "1a", 0, 0, 0], ["La", "1b", 0, 0, 0.5], ["Pd", "1d", 0.5, 0.5, 0.5], ["Pd", "4i", 0, 0.5, 0.2624], ["Si", "2h", 0.5, 0.5, 0.1339]], "relaxed_in": "r²SCAN", "starting_structure": "a calculated one from the Alexandria database"}, "values": {"mean_charges_e": {"Ca": 1.45, "La": 1.49, "Pd": -0.7, "Si": 0.27}, "charges_of_unlike_sites_e": {"Pd1": -0.56, "Pd2": -0.73}, "mean_basin_volumes_Å3": {"Ca": 13.0, "La": 18.5, "Pd": 19.8, "Si": 15.6}}, "ground_state": {"method": "r²SCAN", "program": "our DFT code", "energy_above_hull_meV_per_atom": 36, "magnetic_order": "none"}, "run_times": {"this_property": ["Our DFT code, r²SCAN single point with Bader charges (9 atoms, 576 k-points): 23 s on 4 vCPUs (AMD EPYC)."]}}